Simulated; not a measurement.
{"formula": "Cu2ZnSnSe4", "space_group": "I-42m", "property": "point defect", "of": {"defect": "Zn on Cu's site"}, "method": {"name": "HSE06 supercell at one k-point, with the atoms held where r²SCAN left them after a search in PBEsol, and corrected for its size", "program": "VASP 6.6.1, with our DFT code for the band gap and the permittivities, and pydefect 0.10.1 for the correction", "known_error": "This sort of defect wasn't checked systematically, but donors' levels deeper than 0.1 eV were 0.3 eV from measured ones on average, and anion vacancies' 0.5 eV; those tests had no host whose gap r²SCAN closes."}, "notes": ["A shallow level's depth isn't the hybrid's own, since the model takes its mass and permittivity from the study in r²SCAN.", "The values leave out spin–orbit coupling.", "The remaining notes are on the crystal's structure and ground state.", "r²SCAN puts Cu's and Ag's filled d levels too high, so such a compound's gap is typically 0.6 to 1.1 eV too narrow, and can close."], "caution": "Some of these results are doubtful; see the notes after them.", "values": {"host_band_gap_eV": 0.61, "stable_charges": [1, 0], "transition_levels": [{"charges": "+1/0", "above_valence_band_eV": 0.6, "below_conduction_band_eV": 0.01, "kind": "shallow donor"}]}, "structure": {"cell": {"a": 5.69, "c": 11.417}, "sites": [["Cu", "4d", 0, 0.5, 0.25], ["Zn", "2a", 0, 0, 0], ["Sn", "2b", 0, 0, 0.5], ["Se", "8i", 0.2411, 0.2411, 0.1342]], "relaxed_in": "r²SCAN", "starting_structure": "a calculated one from the Materials Project"}, "ground_state": {"method": "r²SCAN", "program": "our DFT code", "energy_above_hull_meV_per_atom": 9, "magnetic_order": "none"}, "notes_on_the_results": {"notes": ["Charges from +1 to −1 were calculated, in a supercell of 48 atoms whose images lie 10.7 Å apart. There, at one mean-value k-point, away from Γ, VASP relaxed seven defect structures with PBEsol, and then, with r²SCAN, the best at each charge that the defect held. A relaxation stops, often at its first step in the second functional, once it is predicted to gain under 4 meV more in the first or 8 meV in the second, and that gain is counted. One that runs out of steps may have up to 50 meV left. The size correction (after Kumagai and Oba) uses a static permittivity of 10.5 to 11.1 by axis, from our DFT code's perturbation theory with r²SCAN. That functional gives this crystal next to no gap, so the permittivity is a rough one, from a coarse k-mesh that avoids the points of high symmetry, and with the response to a field in HSE06.", "VASP then ran HSE06 on two of the defect's structures and on the perfect cell, with the atoms held. Those are the states that were stable in r²SCAN or might become so, and the hybrid hasn't tested any other charge. The valence-band top is the perfect cell's highest level, moved by r²SCAN's step from its k-point to the true top, and the gap of 0.6 eV is HSE06's by our DFT code.", "As the Fermi level rises through the gap, the defect's charge goes from +1 to 0. (+1/0) is shallow: no deeper state of its electron was found, and a hydrogen-like model with a calculated band mass of 0.091 free-electron masses binds it by roughly 0.01 eV. No negative state was found to be stable in the gap.", "Counting from the valence-band top, the study from r²SCAN's energies, in the same gap, has (+1/0) shallow, about 0.01 eV from the conduction-band bottom by a hydrogen-like model.", "At a charge of +1, it has 4 Se at 2.45 Å, where Cu had 4 Se at 2.41 Å.", "At a charge of −1 the extra electrons spread widely from each of the search's usual starting structures that settled in PBEsol, whose conduction band lies too low. So three distorted starting structures were relaxed again at a k-point where that band lies 0.24 eV higher. None gave a settled structure with those electrons localised in the gap. A DX centre isn't ruled out.", "With so narrow a gap in r²SCAN the bands are far from parabolic, so the band mass is rough, and so is a shallow level's depth. Only the nearest neighbours are listed, so longer bonds may be left out.", "In r²SCAN the crystal's bands meet or nearly do, so its step to the valence-band top is rough.", "Another form of this crystal is 4 meV per atom lower, so this one may be unstable to a distortion that this supercell can't hold."]}, "run_times": {"this_property": ["Our DFT code, r²SCAN single point (8 atoms, 75 k-points): 9 s on 4 vCPUs (AMD EPYC).", "Our DFT code, HSE06 single point with band energies, 2 runs (8 atoms, 75 k-points): 49 s (bands at 2 k-points) and 58 s (bands at 3 k-points) on 16 vCPUs (AMD EPYC).", "Our DFT code, HSE06 single point (8 atoms, 75 k-points): 31 s on 16 vCPUs (AMD EPYC).", "Our DFT code, r²SCAN single point with band energies (8 atoms, 5×5×5 k-mesh, bands at 4 k-points): 9 s on 4 vCPUs (AMD EPYC).", "Our DFT code, r²SCAN DFPT permittivity and Born charges with their ground state, stopped by an error (8 atoms, 75 k-points): 20 s on 16 vCPUs (AMD EPYC).", "Our DFT code, HSE06 DFPT permittivity and Born charges with their ground state (8 atoms, 75 k-points): 19 min on 32 vCPUs (AMD EPYC).", "Our DFT code, r²SCAN DFPT Γ-point phonons with their ground state (8 atoms, 75 k-points): 11 min on 16 vCPUs (AMD EPYC).", "pydefect, finite-size charge corrections, 8 runs: 2 s each on 4 vCPUs, summing to 16 s.", "Its runs, timed or not, include those on the perfect crystal, and the semilocal search for the defect's structures."]}}